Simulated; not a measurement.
{"formula": "Hg2SnSe4", "space_group": "I-42m", "property": "refractive index and optical absorption", "method": {"name": "r²SCAN+rVV10 by independent particles, moved to HSE06's gap, without excitons, local fields, phonons or spin–orbit coupling", "program": "dft", "known_error": "In our tests on 54 crystals with direct gaps over 1.2 eV, it missed the refractive index measured below the gap by 3% on average, while Abbe numbers were about a quarter too high, and absorption near the edge was often only half the measured."}, "notes": ["If p, d or f levels of Hg form a band edge, spin–orbit coupling mixes them, which can shrink the spread between polarisations.", "The onsets share the error of HSE06's gap. In our tests on 150 semiconductors to which it gave 1 to 4 eV, HSE06 missed the measured gap by 0.3 eV on average, and was up to about 1 eV too narrow in ionic ones.", "The remaining notes are on the crystal's structure and ground state.", "Without spin–orbit coupling, a narrow gap in r²SCAN+rVV10 of a compound of Sb, Te, Hg or Tl can be too wide as well as too narrow.", "With spin–orbit coupling a gap in r²SCAN+rVV10 is usually too narrow, so it needn't be nearer the real one than the gap without."], "caution": "Some of these results are doubtful; see the notes after them.", "values": {"refractive_index_at_long_wavelengths": 2.91, "electronic_permittivity": 8.46, "refractive_index_at_589_nm": 3.21, "refractive_index_at_589_nm_by_polarisation": {"across c": 3.15, "along c": 3.31}, "birefringence_at_long_wavelengths": 0.071, "birefringence_at_589_nm": 0.157, "abbe_number": null, "onset_of_direct_absorption_at_1_per_μm_eV": 1.11, "onset_above_band_gap_eV": 0.03, "onset_of_direct_absorption_at_10_per_μm_eV": 2.32, "direct_absorption_at_589_nm_per_μm": 8.0, "efficiency_of_an_ideal_solar_cell_0.5_μm_thick_by_direct_absorption_percent": 31.0}, "structure": {"cell": {"a": 5.97, "c": 11.364}, "sites": [["Hg", "4d", 0, 0.5, 0.25], ["Sn", "2a", 0, 0, 0], ["Se", "8i", 0.2342, 0.2342, 0.3927]], "relaxed_in": "r²SCAN+rVV10", "starting_structure": "a calculated one from the Alexandria database"}, "ground_state": {"method": "r²SCAN+rVV10", "program": "dft", "energy_above_hull_meV_per_atom": 27, "magnetic_order": "none"}, "notes_on_the_results": {"notes": ["Every transition is moved up by 0.47 eV, which makes the least direct gap 1.08 eV, as in HSE06. That is also its band gap.", "The transition across r²SCAN+rVV10's least direct gap, at Γ, is allowed: its Kane energy 2|p|²/m is 5.45 eV, as a mean over polarisations (8.2 across c and 0.00 along c). That is summed over the 2 transitions within about 0.03 eV of the lowest.", "Some polarisation reaches 1 per μm at 1.10 eV, and at 1.51 eV all of them do, a spread of 0.41 eV. By axis, it is first reached at 1.10 eV across c and 1.51 eV along c.", "Up to 8 eV, the mean ε₂, smoothed by 0.1 eV, has 5 peaks, of which the lowest in energy and the most prominent are 7.8 at 2.9 eV, 8.8 at 3.8 eV, 9.2 at 4.6 eV and 7.2 at 7.3 eV.", "Light of 589 nm lies above the direct gap, so the index there is the real part of a complex one, which we haven't tested and which can change fast with the wavelength. The mean index rises by 0.2914 from 656 to 486 nm, for an Abbe number of 7.6, which doesn't count, since the crystal absorbs at or near those wavelengths.", "Sunlight (AM1.5G) offers 44.5 mA/cm² above the band gap of 1.08 eV, of which a film 500 nm thick on a mirror, with no reflection at its front, absorbs 42.6. With only the radiative loss of a perfect absorber with that gap, a film's efficiency would be 31.0%.", "Spin–orbit coupling, which is left out, narrows the least direct gap by 0.13 eV, and may move the onsets by as much.", "The remaining notes are on the crystal's structure and ground state.", "Another structure of this formula, a measured one (COD 1531463) in space group I-4, lies 15 meV per atom below the crystal."]}, "run_times": {"this_property": ["HSE06 single point with band energies (7 atoms, 75 k-points, bands at 3 k-points): 27 s on 16 vCPUs (Intel Xeon).", "r²SCAN+rVV10 single point with independent-particle optics (7 atoms, 147 k-points, 96 bands, k·p interpolation between the k-points): 44 s on 4 vCPUs (Intel Xeon).", "r²SCAN+rVV10 single point with independent-particle optics (7 atoms, 147 k-points, 1 k-point for the optics, 12 empty bands): 59 s on 4 vCPUs (Intel Xeon).", "Together these used 14 vCPU-minutes."]}}